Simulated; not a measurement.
{"series": "NiHCl* + H* → NiCl* + H2*, on the clean faces of conductors", "what_changes": "the face", "about": "These values are gathered from the members' own records, and the series may have further members that aren't given here. A pair of members is compared in the methods that have both. The methods disagree on it if two put it in opposite orders, each by more than any stated margin, and it's otherwise too close to tell if one is within that margin. Signs are counted likewise. A percentage is null where the mean size is within the margin. Agreement between methods doesn't show that they're right.", "quantities": [{"quantity": "the reaction's energy, in eV", "methods_and_checks": ["Plane-wave PAW DFT. rev-vdW-DF2 made the structures and vibrations, from starts that learned potentials proposed, and r²SCAN+rVV10, optB88-vdW and RPBE are single points on those structures. optB88-vdW is close kin to rev-vdW-DF2, so their agreement shows little, and RPBE has no dispersion, so it binds large fragments too weakly. A star marks what is adsorbed. Each fragment is alone in its cell on a clean face, where a film that grows is crowded and rough. Energies are electronic, with no zero-point energy unless they say so. Against 9 binding energies of H, O and small molecules on Ru, Rh and Ir, derived from measurements, the mean absolute error was 0.33 eV (29% of the mean size) in rev-vdW-DF2, 0.49 (43%) in r²SCAN+rVV10, 0.33 (29%) in optB88-vdW and 0.29 (25%) in RPBE. In rev-vdW-DF2, all of them were too strong. RPBE's error is mostly that of NH₃ and two alkanes, which it binds too weakly or not at all. In rev-vdW-DF2, 7 differences between them of over 0.2 eV (0.61 on average) were 25% off, and 100% had the right sign. So rev-vdW-DF2 missed our pass mark (0.2 eV and 25%, with differences under 50% off and 85% right in sign). Trends between faces are barely tested. No measured case had a halogen, a precursor or a large ligand, or was on Mo or a compound. In all 26 whole reactions that were checked against tabulated enthalpies (of metal halides, carbonyls and RuO₄), all four methods put the way from the gaseous precursor to the film too far uphill, by a mean 1.6 to 1.9 eV a molecule (47% to 57% of the mean size). Their spread doesn't show this error, and how it's shared among the steps is unknown."], "members": [{"member": "Ni(111)", "rev-vdW-DF2": 0.96, "r²SCAN+rVV10": 1.06, "optB88-vdW": 0.94, "RPBE": 0.9}, {"member": "NiAl(100)", "rev-vdW-DF2": 1.19, "r²SCAN+rVV10": 1.43, "optB88-vdW": 1.21, "RPBE": 0.99}, {"member": "NiAl(110)", "rev-vdW-DF2": 0.69, "r²SCAN+rVV10": 0.99, "optB88-vdW": 0.57, "RPBE": 0.47}, {"member": "Ni₂Al₃(10-11)", "rev-vdW-DF2": 0.77, "r²SCAN+rVV10": 0.97, "optB88-vdW": 0.8, "RPBE": 0.62}], "agreement": {"margin": 0.05, "all methods but RPBE": {"on_each_member's_sign": {"agree": 4, "disagree": 0}, "on_each_pair's_order": {"agree": 5, "disagree": 0, "too_close_to_tell": 1}}, "all methods": {"on_each_member's_sign": {"agree": 4, "disagree": 0}, "on_each_pair's_order": {"agree": 5, "disagree": 0, "too_close_to_tell": 1}}, "r²SCAN+rVV10 against rev-vdW-DF2": {"on_each_member's_sign": {"agree": 4, "disagree": 0}, "on_each_pair's_order": {"agree": 5, "disagree": 0, "too_close_to_tell": 1}, "mean_difference": 0.21, "mean_absolute_difference_as_percent_of_the_mean_size": 23.3, "mean_absolute_difference_in_changes_between_members_as_percent_of_their_mean_size": 37.9}, "optB88-vdW against rev-vdW-DF2": {"on_each_member's_sign": {"agree": 4, "disagree": 0}, "on_each_pair's_order": {"agree": 6, "disagree": 0}, "mean_difference": -0.0225, "mean_absolute_difference_as_percent_of_the_mean_size": 5.3, "mean_absolute_difference_in_changes_between_members_as_percent_of_their_mean_size": 29.0}, "RPBE against rev-vdW-DF2": {"on_each_member's_sign": {"agree": 4, "disagree": 0}, "on_each_pair's_order": {"agree": 6, "disagree": 0}, "mean_difference": -0.157, "mean_absolute_difference_as_percent_of_the_mean_size": 17.5, "mean_absolute_difference_in_changes_between_members_as_percent_of_their_mean_size": 31.4}}}, {"quantity": "the barrier, as the rise from the reactants to the highest of them, the top and the products, in eV", "methods_and_checks": ["Plane-wave PAW DFT. rev-vdW-DF2 made the structures and vibrations, from starts that learned potentials proposed, and r²SCAN+rVV10, optB88-vdW and RPBE are single points on those structures. optB88-vdW is close kin to rev-vdW-DF2, so their agreement shows little, and RPBE has no dispersion, so it binds large fragments too weakly. A star marks what is adsorbed. Each fragment is alone in its cell on a clean face, where a film that grows is crowded and rough. Energies are electronic, with no zero-point energy unless they say so. Against 15 barriers of small molecules on Ru, Rh, Ir and NiAl, derived from measurements (three are those of functionals that match molecular beams, one of them RPBE), the mean absolute error was 0.41 eV (46% of the mean size) in rev-vdW-DF2, 0.50 (55%) in r²SCAN+rVV10, 0.35 (39%) in optB88-vdW and 0.16 (18%) in RPBE. On average rev-vdW-DF2 put the 7 from the gas 0.56 eV (77%) too low, the 5 splittings on the surface 0.29 eV (31%) too low and the 3 recombinations 0.28 eV (22%) too high. In rev-vdW-DF2, 29 differences between them of over 0.2 eV (0.87 on average) were 58% off, and 86% had the right sign. So rev-vdW-DF2 missed our pass mark (0.2 eV and 25%, with differences under 50% off and 85% right in sign). RPBE met it. Trends between faces are barely tested. No measured case had a halogen, a precursor or a large ligand, or was on Mo or a silicide. In all 26 whole reactions that were checked against tabulated enthalpies (of metal halides, carbonyls and RuO₄), all four methods put the way from the gaseous precursor to the film too far uphill, by a mean 1.6 to 1.9 eV a molecule (47% to 57% of the mean size). Their spread doesn't show this error, and how it's shared among the steps is unknown."], "members": [{"member": "Ni(111)", "rev-vdW-DF2": 1.06, "r²SCAN+rVV10": 1.17, "optB88-vdW": 1.08, "RPBE": 1.04}, {"member": "NiAl(100)", "note": "In DFT a rough band between a minimum of the reactants and one of the products showed no saddle above both, so the top is the highest minimum on it.", "rev-vdW-DF2": 1.22, "r²SCAN+rVV10": 1.46, "optB88-vdW": 1.24, "RPBE": 0.99}, {"member": "NiAl(110)", "r²SCAN+rVV10": 1.29, "optB88-vdW": 1.08, "RPBE": 0.9}, {"member": "Ni₂Al₃(10-11)", "rev-vdW-DF2": 0.81, "r²SCAN+rVV10": 0.97, "optB88-vdW": 0.92, "RPBE": 0.84}]}]}